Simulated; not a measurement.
{"formula": "Ga2Te5", "space_group": "C2/m", "property": "one free layer's structure and bands, and the energy to peel it off the crystal", "method": {"name": "r²SCAN+rVV10, with HSE06 for the gap that is marked so", "program": "dft", "known_error": "In our tests its exfoliation energies lay within the wide scatter of measurements for three crystals and 35% under the one measurement for a fourth, the gaps of 11 monolayers were on average a fifth narrower than tunnelling spectra give on a substrate (which itself narrows them), and the ionisation energies of three dichalcogenides were within 0.15 eV of the usual values on a substrate, so that with the narrow gaps their affinities came out 0.4 to 0.6 eV too large, while wide-gap BN's ionisation energy was 1.5 eV too small. Those tests were all without HSE06."}, "notes": ["Here k is in the reciprocal vectors of the layer's cell.", "The layer's other figures leave out spin–orbit coupling.", "The shortest contact between the crystal's layers is Te–Te.", "The layer was relaxed with about 14 Å of vacuum between its images, keeping its symmetry, and wasn't tested for distortions or unstable vibrations. Its cell is converged to about 0.3% by its stress, with any steps made between relaxations in fixed cells.", "The space group and the ground state are the bulk crystal's, as are the sizes of the errors in the later notes, though their warnings about the method hold for the layer too.", "The remaining notes are on the crystal's structure and ground state.", "Without spin–orbit coupling, a narrow gap in r²SCAN+rVV10 of a compound of Sb, Te, Hg or Tl can be too wide as well as too narrow."], "caution": "Some of these results are doubtful; see the notes after them.", "structure": {"free_layer": {"layer_group_in_its_standard_setting": "c2/m11", "cell": {"a": 4.151, "b": 8.3, "gamma": 104.48}, "columns": ["element", "x", "y", "height_Å"], "atoms": [["Ga", 0.6954, 0.3907, -1.057], ["Ga", 0.3046, 0.6093, 1.057], ["Te", 0.5482, 0.0964, -2.042], ["Te", 0.2941, 0.5883, -1.624], ["Te", 0.0, 0.0, 0.0], ["Te", 0.7058, 0.4117, 1.624], ["Te", 0.4518, 0.9036, 2.042]], "relaxed_in": "r²SCAN+rVV10"}, "bulk_crystal": {"cell": {"a": 13.363, "b": 4.172, "c": 9.955, "beta": 126.14}, "sites": [["Ga", "4i", 0.3773, 0, 0.5954], ["Te", "2a", 0, 0, 0], ["Te", "4i", 0.1819, 0, 0.6084], ["Te", "4i", 0.4085, 0, 0.1226]], "relaxed_in": "r²SCAN+rVV10", "starting_structure": "a calculated one from the Alexandria database"}}, "values": {"exfoliation_energy_meV_per_Å2": 18.2, "exfoliation_energy_meV_per_atom": 88, "layer_band_gap_eV": 1.15, "layer_gap_is_direct": true, "layer_valence_top_at": "k = (0, 0.5)", "layer_conduction_bottom_at": "k = (0, 0.5)", "layer_band_gap_hse06_eV": 1.53, "layer_band_gap_with_spin_orbit_eV": 1.14, "layer_ionisation_energy_eV": 5.14, "layer_electron_affinity_eV": 3.99, "layer_magnetic_order": "none", "layer_thickness_between_outermost_nuclei_Å": 4.08, "layer_strain_when_freed_percent": -0.5, "layer_spacing_in_the_crystal_Å": 6.65, "shortest_contact_between_layers_Å": 3.99}, "ground_state": {"method": "r²SCAN+rVV10", "program": "dft", "energy_above_hull_meV_per_atom": 7, "magnetic_order": "none"}, "notes_on_the_results": {"notes": ["Where the edges lie is less sure than the gap, since other valleys may come close.", "In HSE06, by the DFT code, at the same positions and without spin–orbit coupling, the layer's gap is 1.53 eV, direct or nearly so. The crystal's gap in HSE06 is 0.81 eV.", "In the DFT code's r²SCAN+rVV10, the layer's gap is 1.14 eV with spin–orbit coupling and 1.15 eV without.", "The remaining notes are on the crystal's structure and ground state.", "The crystal lies 7 meV per atom above another structure of this formula, one from the Materials Project in space group I4/m."]}, "run_times": {"this_property": ["r²SCAN+rVV10 single point, 6 runs (7 atoms): from 8 s (15 k-points, cell with vacuum) to 22 s (192 k-points) on 4 vCPUs (AMD EPYC), summing to 97 s.", "r²SCAN+rVV10 single point, 5 runs (7 atoms, 192 k-points): 7 to 9 s each on 16 vCPUs (AMD EPYC), summing to 43 s.", "r²SCAN+rVV10 relaxation in a fixed cell, 4 runs (7 atoms, 32 k-points, cell with vacuum): from 9 s to 12 s (both of those: 5 steps) on 16 vCPUs (AMD EPYC), summing to 42 s.", "r²SCAN+rVV10 single point with band energies, 2 runs (7 atoms, 18 k-points, bands at 36 k-points, cell with vacuum): 9 to 11 s each on 16 vCPUs (AMD EPYC).", "r²SCAN+rVV10 single point with band energies, 10 runs (7 atoms, 18 k-points, cell with vacuum): from 14 s (bands at 20 k-points) to 22 s (bands at 22 k-points) on 4 vCPUs (AMD EPYC), summing to 3.0 min.", "HSE06 single point with band energies (7 atoms, 20 k-points, bands at 4 k-points): 24 s on 32 vCPUs (AMD EPYC).", "HSE06 single point with band energies (7 atoms, 81 k-points, bands at 7 k-points): 28 s on 16 vCPUs (AMD EPYC).", "r²SCAN+rVV10+SOC single point with band energies (7 atoms, 15 k-points, bands at 13 k-points, cell with vacuum): 12 s on 16 vCPUs (AMD EPYC).", "Together these used 70 vCPU-minutes."]}}